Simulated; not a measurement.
{"formula": "Sr3P14", "space_group": "P2_1/c", "property": "point defect", "of": {"defect": "S on P's site", "site": ["P", "4e", 0.4266, 0.5516, 0.8186]}, "method": {"name": "HSE06 supercell at one k-point, with the atoms held where r²SCAN left them after a search in PBEsol, and corrected for its size", "program": "VASP 6.6.1, with our DFT code for the band gap and the permittivities, and pydefect 0.10.1 for the correction", "known_error": "Twenty donors' levels were 0.13 eV from measured ones on average, but the eight deeper than 0.1 eV were 0.3 off and the worst 1.2."}, "notes": ["Only the nearest neighbours are listed, so longer bonds may be left out.", "The remaining notes are on the crystal's structure and ground state.", "The gap in r²SCAN is typically 20 to 30% too narrow, by our tests."], "caution": "Some of these results are doubtful; see the notes after them.", "structure": {"cell": {"a": 6.386, "b": 12.804, "c": 11.782, "beta": 122.72}, "sites": [["Sr", "2a", 0, 0, 0], ["Sr", "4e", 0.1954, 0.1578, 0.3872], ["P", "4e", 0.0273, 0.1472, 0.6461], ["P", "4e", 0.2454, 0.2273, 0.1376], ["P", "4e", 0.2526, 0.0021, 0.684], ["P", "4e", 0.2792, 0.0822, 0.859], ["P", "4e", 0.3796, 0.7079, 0.7287], ["P", "4e", 0.3888, 0.6758, 0.5485], ["P", "4e", 0.4266, 0.5516, 0.8186]], "relaxed_in": "r²SCAN", "starting_structure": "a calculated one from the Materials Project"}, "values": {"host_band_gap_eV": 2.54, "stable_charges": null, "transition_levels": [{"charges": "+1/0", "above_valence_band_eV": 1.67, "below_conduction_band_eV": 0.87}, {"charges": "0/-1", "above_valence_band_eV": 1.72, "below_conduction_band_eV": 0.82}, {"charges": "-1/-3", "above_valence_band_eV": null, "below_conduction_band_eV": null}]}, "ground_state": {"method": "r²SCAN", "program": "our DFT code", "energy_above_hull_meV_per_atom": 3, "magnetic_order": "none"}, "notes_on_the_results": {"notes": ["Charges from +1 to −3 were calculated, in a supercell of 68 atoms whose images lie 11.8 Å apart. There, at one mean-value k-point, away from Γ, VASP relaxed 22 defect structures with PBEsol, and then, with r²SCAN, the best at each charge that the defect held. A relaxation stops, often at its first step in the second functional, once it is predicted to gain under 4 meV more in the first or 8 meV in the second, and that gain is counted. One that runs out of steps may have up to 50 meV left. The size correction (after Kumagai and Oba) uses a static permittivity of 12.0 to 15.0 by axis. Of three sites it is on the one that is lowest at a charge of +1, by 0.67 and 0.86 eV in PBEsol. Its other charges were started only there, and on another site its levels may differ. Of the seven sites that P has, only three were calculated.", "VASP then ran HSE06 on five of the defect's structures and on the perfect cell, with the atoms held. Those are the states that were stable in r²SCAN or might become so, and the hybrid hasn't tested any other charge. The valence-band top is the perfect cell's highest level, moved by r²SCAN's step from its k-point to the true top, and the gap of 2.5 eV is HSE06's by our DFT code.", "The study in r²SCAN has these doubts. At a charge of −3, but for the move of the conduction-band bottom to HSE06's, electrons are bound hardly more deeply than in the perfect crystal, if at all, and may lie on the host. So that charge isn't counted. Whether a charge more negative than −1 is stable isn't known, since that turns on an energy that this method can't give. The hybrid ran only on its structures, so a level beside a charge of −3 isn't settled here either.", "As the Fermi level rises through the gap, the defect's charge seems to go from +1 to 0, then −1, then −3. (+1/0) lies 1.67 eV above the valence-band top and 0.87 eV below the conduction-band bottom. (0/−1) lies 1.72 eV above the valence-band top and 0.82 eV below the conduction-band bottom. (−1/−3) isn't settled, and came out 2.24 eV above the valence-band top and 0.31 eV below the conduction-band bottom. It takes more than one electron at once (negative U), and there the charge −2 lies 0.31 eV higher.", "Counting from the valence-band top, the study from r²SCAN's energies, in the same gap, has (+1/0) at 1.51 eV; (0/−1) at 1.73 eV; (−1/−3) at 2.26 eV. Not all of that study's levels are settled.", "At a charge of +1, it has 2 P at 2.11 to 2.19 Å, where P had 2 P at 2.16 to 2.21 Å. At a charge of 0, with one unpaired electron and 54% of the atoms' spin on one P, it has 1 P at 2.07 Å, where P had 2 P at 2.16 to 2.21 Å (of which 1 P is now 3.15 Å away), and lies 0.3 Å off the site. At a charge of −1, it has 1 P at 2.08 Å, where P had 2 P at 2.16 to 2.21 Å (of which 1 P is now 3.44 Å away), and lies 0.5 Å off the site, and one P atom has moved 0.8 Å away from the defect's site. At a charge of −3, it has 3 Sr at 2.68 to 2.83 Å and 3 P at 2.90 to 3.20 Å, where P had 2 P at 2.16 to 2.21 Å (of which 2 P are now 3.53 to 3.86 Å away), and lies 1.5 Å off the site, and 2 Sr atoms have moved 1.0 to 1.1 Å towards the defect's site.", "The charge 0 is stable by only 0.03 eV, which is within this method's error, so it may not be stable at all. HSE06 often makes so wide a gap too narrow, by a few tenths of an eV or, in the widest, by over 2 eV, so levels may lie further from one edge or both than is given, and one just inside the true gap may be missed."]}, "run_times": {"this_property": ["Our DFT code, r²SCAN single point (34 atoms, 12 k-points): 18 s on 4 vCPUs (AMD EPYC).", "Our DFT code, HSE06 single point with band energies (34 atoms, 12 k-points, bands at 6 k-points): 5.8 min on 32 vCPUs (AMD EPYC).", "Our DFT code, r²SCAN single point with band energies (34 atoms, 45 k-points, bands at 4 k-points): 15 s on 16 vCPUs (AMD EPYC).", "Our DFT code, r²SCAN DFPT Γ-point phonons, permittivity and Born charges with their ground state (34 atoms, 24 k-points, further k-points of its own for the field's response): 5.3 min on 16 vCPUs (Intel Xeon).", "pydefect, finite-size charge corrections, 27 runs: 2 to 3 s each on 4 vCPUs (AMD EPYC), summing to 57 s.", "Its runs, timed or not, include those on the perfect crystal, and the semilocal search for the defect's structures."]}}